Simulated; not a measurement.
{"formula": "Sr2Rh2Sn", "space_group": "C2/c", "property": "Mössbauer parameters", "of": {"nucleus": "119Sn"}, "method": {"name": "r²SCAN", "program": "dft", "known_error": "In our tests its isomer shifts missed 27 measured ones by 0.12 mm/s on average, and its splittings were typically a quarter off, and too large for tin(II)."}, "notes": ["The parameters are for atoms at rest. Velocities are for the γ ray of 23.87 keV. The splitting has the sign of eQVzz, for the excited level's tabulated quadrupole moment Q of −132 mb (Stone, IAEA, INDC(NDS)-0833, 2021).", "The isomer shift is against CaSnO₃ or SnO₂, from the density at the nucleus by a straight line that is fitted to the measured shifts of 27 sites. How well it ranks similar crystals hasn't been tested.", "Spin–orbit coupling is left out, which can move the gradients at and beside Sn. In our tests it moved some heavy elements' by next to nothing, and Bi's in Bi₂Se₃ by over half."], "structure": {"cell": {"a": 10.276, "b": 6.081, "c": 8.066, "beta": 103.13}, "sites": [["Sr", "8f", 0.146, 0.1366, 0.1439], ["Rh", "8f", 0.1394, 0.3532, 0.5061], ["Sn", "4e", 0, 0.6038, 0.25]], "relaxed_in": "r²SCAN", "starting_structure": "a calculated one from the Alexandria database"}, "values": {"sites": {"Sn": {"isomer_shift_mm_per_s": 1.79, "quadrupole_splitting_mm_per_s": 0.78, "Vzz_1e21_V_per_m2": -9.37, "asymmetry": 0.15, "Vzz_axis": "at 20° to its shortest bond (to Rh)"}}}, "ground_state": {"method": "r²SCAN", "program": "dft", "energy_above_hull_meV_per_atom": 0, "magnetic_order": "none"}, "notes_on_the_results": {"notes": ["By Löwdin's projections, Sn's valence shell holds 1.30 s and 2.74 p electrons, of which the p orbital along the axis of Vzz holds 0.93 electrons, and the two across it 0.91 each on average. These counts move charge from anions to cations, so they compare only between sites with like neighbours, and to about 0.03 electron. In our tests an imbalance of under 0.2 electron followed the gradient poorly. In a few test crystals an s electron was worth about +3.6 mm/s of shift, and a p electron −0.4."]}, "run_times": {"this_property": ["r²SCAN single point with electric field gradients, 2 runs (10 atoms): 22 s (784 k-points) and 47 s (1,680 k-points) on 16 vCPUs (AMD EPYC).", "r²SCAN single point (10 atoms, 384 k-points): 23 s on 16 vCPUs (AMD EPYC).", "Together these used 25 vCPU-minutes."]}}